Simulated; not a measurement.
{"material": "amorphous SiO₂/largely crystalline HfO₂ with an oxide layer of 50% In and 50% Na", "family": "dipole layers between amorphous silica and largely crystalline hafnia", "design": {"dopant": "Na", "codopant": "In", "share": 50}, "added_cations_1e14_per_cm2": {"In": 3.63, "Na": 3.63}, "method": "Learned potentials made this structure. NEP89 quenched the two films, and PET-MAD relaxed them, and then, with every mass set to 25 u, melted the middle of the stack at 5000 K, held it at 3200 K for 4.5 ps, cooled it to 1400 K in 9 ps and then to 100 K, and relaxed it. r²SCAN at 500 eV (PAW, Γ point, dipole correction) then relaxed it for up to 12 steps, towards 0.12 eV/Å. Atoms tagged 0 stayed where the potentials put them, and those tagged 2 moved as one body. The undoped stacks' and crystalline oxides' values were calculated beforehand in the DFT code, with the same PAW files. A threshold shift is the vacuum step of a blank, which is the same stack with a layer of HfO₂, less this stack's.", "check_against_measurements": "This method missed its check: for six elements, differences between mean shifts were 0.32 V off, where 0.25 was allowed and predicting no change gives 0.44. That supports a large change's direction, and not its size. The other quantities are unchecked. No measured shift was compared for In. No measured shift was compared for Na.", "limits": "There is no silicon channel, gate metal or fixed charge, and the layer was put at the interface by hand. The potentials have no explicit long-range electrostatics. PET-MAD's energies favour large dipoles more than r²SCAN's do, so it probably exaggerates differences between layers. The slab's free faces can set its gap. The melt's height is fixed by an assumed volume for each oxide, which the added thickness mostly repeats.", "note": "This is one small glass. Its step scatters from glass to glass by 0.6 to 1.2 V, depending on the layer, so only the mean of many is a prediction. A state's shares are as the DFT code divides it among the atoms, and another division would give other shares.", "zero_of_the_shifts": "The blank only adds HfO₂ to HfO₂, which should shift nothing, yet its vacuum step lies 0.26 ± 0.05 V from that of the stack with no layer, for an unknown cause. So the zero of these shifts is unsure by about that much, and those from the blank were mostly more negative than the measured ones.", "threshold_shift_of_all_cells_V": {"mean": -0.918, "standard_error": 0.085, "cells": 128, "mean_from_the_stack_with_no_layer": -0.653}, "r2SCAN": {"vacuum_step_hafnia_less_silica_eV": 1.284, "slab_gap_eV": 2.943, "highest_filled_state_shares": {"O": 0.95, "Si": 0.0, "Hf": 0.05, "Na": 0.0, "In": 0.0}, "lowest_empty_state_shares": {"O": 0.65, "Si": 0.19, "Hf": 0.02, "Na": 0.05, "In": 0.1}, "threshold_shift_V": -2.974, "largest_force_left_eV_per_angstrom": 0.717, "dopants": {"In": {"effective_coordination_number": 4.65, "oxygen_bond_angstrom": 2.128, "share_of_its_oxygens_on_Si": 0.47, "share_of_its_oxygens_on_Hf": 0.68}, "Na": {"effective_coordination_number": 4.71, "oxygen_bond_angstrom": 2.374, "share_of_its_oxygens_on_Si": 0.52, "share_of_its_oxygens_on_Hf": 0.52}}, "Si_O_Si_bridges": 43, "oxygens_on_one_Si": 10, "O_O_bonds": 0}, "structure_from_the_learned_potentials": {"cell_angstrom": [10.5, 10.5, 29.0], "elements": "O O O O O O O O O Si O O Si Si O Si Si Si O O O O O O O Si O O O O O Si O O O O O O O O O O Si Si Si O Si O O O Si O O O Si Si O O Si Si Si O Si O Si Si O O Si O Si Si O Hf O O O O O O O Hf Hf O O O Hf Hf O Hf O O O Hf Hf O Hf O O O Hf O O O O O O Hf O O O O Hf O O Hf O Hf Hf O O O O Hf O Hf O O O O O Hf O Hf Hf O Hf Hf O Hf O Hf O O O O O O Na O O In Na Na O In In Na O In", "tags": "1001000100101011101011011101100011011110001100100000001011101111101100002221211212211121211222111111121212112122211111221221121112222212212221221111111111111111", "positions_angstrom": [[2.856, 2.783, 10.141], [7.977, 2.748, 7.1], [0.426, 9.484, 7.682], [2.473, 0.181, 13.395], [2.584, 2.646, 5.972], [4.185, 0.449, 6.434], [9.515, 9.741, 5.496], [1.541, 5.745, 10.041], [2.039, 4.202, 7.999], [7.746, 1.691, 8.296], [0.258, 9.561, 12.404], [6.371, 1.012, 7.839], [2.488, 1.234, 9.767], [0.568, 9.525, 6.056], [5.624, 3.586, 14.151], [5.333, 5.249, 9.924], [1.683, 5.843, 11.642], [9.56, 9.828, 8.47], [6.34, 10.287, 10.495], [1.297, 8.131, 5.559], [8.592, 6.001, 10.403], [3.946, 0.517, 9.867], [8.597, 4.931, 5.859], [9.774, 4.506, 17.228], [7.46, 2.035, 9.871], [3.435, 3.418, 11.528], [0.085, 3.268, 6.471], [2.539, 2.753, 15.34], [5.582, 6.543, 10.805], [8.351, 9.051, 7.715], [9.152, 0.88, 8.3], [5.559, 10.349, 7.092], [3.938, 2.336, 12.573], [0.162, 6.072, 12.201], [2.138, 6.81, 7.734], [1.447, 0.782, 10.911], [9.722, 9.296, 9.956], [6.504, 1.838, 12.287], [2.27, 4.376, 12.17], [9.245, 4.48, 8.442], [2.243, 1.184, 8.125], [7.773, 6.522, 7.81], [8.992, 6.395, 11.949], [4.513, 7.336, 11.823], [9.147, 3.828, 6.934], [1.614, 5.299, 5.676], [5.358, 2.195, 13.414], [8.038, 7.598, 5.473], [1.598, 0.23, 5.723], [6.657, 4.666, 9.069], [1.607, 3.85, 6.48], [4.051, 5.562, 8.992], [10.165, 6.702, 6.839], [6.602, 9.758, 5.952], [7.212, 0.98, 11.148], [1.216, 6.734, 6.399], [0.159, 1.489, 13.354], [1.819, 3.968, 17.777], [4.946, 9.74, 9.903], [2.69, 1.112, 6.556], [8.427, 4.137, 16.354], [2.935, 6.828, 11.948], [9.418, 9.39, 11.543], [4.33, 8.701, 10.945], [1.147, 0.429, 12.581], [8.066, 5.465, 8.99], [4.829, 4.087, 10.95], [8.513, 0.238, 11.731], [8.619, 6.443, 6.437], [5.19, 9.317, 8.324], [2.451, 5.576, 8.747], [8.099, 9.102, 6.103], [5.609, 4.014, 21.71], [4.14, 7.514, 23.097], [2.844, 2.267, 23.472], [5.094, 8.769, 15.99], [5.286, 9.264, 23.523], [9.614, 9.678, 18.919], [4.784, 4.055, 17.587], [8.139, 4.016, 21.52], [9.518, 2.303, 19.106], [6.726, 5.764, 22.0], [1.475, 2.267, 21.997], [1.633, 2.086, 19.882], [2.064, 7.738, 17.833], [1.688, 9.298, 19.766], [1.476, 9.266, 21.995], [0.758, 5.935, 18.007], [0.037, 2.264, 23.524], [3.219, 0.546, 19.504], [6.891, 5.472, 19.723], [2.845, 9.269, 23.47], [2.843, 5.77, 23.471], [4.139, 0.514, 23.1], [8.443, 4.149, 19.443], [4.435, 2.069, 19.535], [3.498, 7.572, 16.286], [7.262, 9.293, 19.919], [1.822, 6.002, 19.742], [4.672, 1.142, 16.875], [6.113, 10.409, 15.974], [2.889, 7.516, 21.512], [7.382, 7.469, 17.775], [5.284, 5.763, 23.522], [2.094, 0.676, 17.842], [8.094, 5.767, 23.476], [7.045, 2.316, 19.858], [5.747, 2.324, 18.138], [0.359, 4.017, 21.71], [4.316, 6.842, 18.072], [0.36, 7.516, 21.71], [0.038, 9.266, 23.523], [9.39, 7.516, 23.102], [8.759, 8.01, 12.037], [7.904, 10.164, 15.128], [3.254, 4.324, 16.256], [2.02, 5.928, 16.133], [0.84, 9.433, 17.719], [4.138, 4.013, 23.1], [8.14, 0.516, 21.518], [10.128, 7.649, 17.56], [8.096, 2.268, 23.477], [8.141, 7.515, 21.518], [0.767, 2.256, 18.102], [9.582, 5.851, 19.427], [6.727, 2.266, 22.002], [4.292, 9.392, 19.408], [7.067, 0.709, 17.692], [2.268, 9.296, 15.986], [2.889, 0.516, 21.514], [5.611, 0.516, 21.71], [9.392, 0.514, 23.101], [0.361, 0.516, 21.706], [1.475, 5.767, 21.996], [3.198, 7.756, 19.501], [5.286, 2.265, 23.527], [6.727, 9.265, 22.0], [8.182, 0.531, 19.384], [5.613, 7.515, 21.709], [9.389, 4.015, 23.104], [8.095, 9.268, 23.475], [8.595, 7.776, 19.208], [2.887, 4.016, 21.516], [0.037, 5.766, 23.525], [10.463, 0.734, 16.737], [4.594, 5.873, 15.582], [7.434, 3.668, 17.627], [7.534, 5.429, 15.833], [8.481, 7.742, 15.809], [8.091, 5.671, 13.031], [5.194, 0.905, 14.386], [6.23, 5.581, 14.1], [5.084, 2.504, 9.14], [0.618, 3.625, 14.003], [5.218, 7.238, 13.235], [9.382, 1.051, 14.983], [6.106, 5.841, 17.655], [3.348, 4.078, 19.476], [8.798, 3.037, 15.255], [2.992, 0.692, 15.356]]}, "structure_after_r2SCAN": {"cell_angstrom": [10.5, 10.5, 29.0], "elements": "O O O O O O O O O Si O O Si Si O Si Si Si O O O O O O O Si O O O O O Si O O O O O O O O O O Si Si Si O Si O O O Si O O O Si Si O O Si Si Si O Si O Si Si O O Si O Si Si O Hf O O O O O O O Hf Hf O O O Hf Hf O Hf O O O Hf Hf O Hf O O O Hf O O O O O O Hf O O O O Hf O O Hf O Hf Hf O O O O Hf O Hf O O O O O Hf O Hf Hf O Hf Hf O Hf O Hf O O O O O O Na O O In Na Na O In In Na O In", "tags": "1001000100101011101011011101100011011110001100100000001011101111101100002221211212211121211222111111121212112122211111221221121112222212212221221111111111111111", "positions_angstrom": [[2.842, 2.771, 10.187], [7.977, 2.748, 7.1], [0.426, 9.484, 7.682], [2.757, 0.016, 12.99], [2.584, 2.646, 5.972], [4.185, 0.449, 6.434], [9.515, 9.741, 5.496], [1.559, 5.692, 10.047], [2.039, 4.202, 7.999], [7.746, 1.691, 8.296], [0.32, 9.563, 12.37], [6.371, 1.012, 7.839], [2.54, 1.232, 9.73], [0.568, 9.525, 6.056], [5.595, 3.646, 14.162], [5.331, 5.273, 9.937], [1.747, 5.862, 11.637], [9.56, 9.828, 8.47], [6.391, 10.349, 10.498], [1.297, 8.131, 5.559], [8.747, 6.194, 10.223], [4.031, 0.586, 9.826], [8.597, 4.931, 5.859], [10.746, 4.757, 16.421], [7.492, 2.08, 9.854], [3.468, 3.412, 11.547], [0.085, 3.268, 6.471], [3.075, 2.65, 15.352], [5.593, 6.544, 10.848], [8.351, 9.051, 7.715], [9.152, 0.88, 8.3], [5.559, 10.349, 7.092], [4.026, 2.342, 12.58], [0.243, 6.174, 12.152], [2.138, 6.81, 7.734], [1.451, 0.643, 10.718], [9.694, 9.282, 9.956], [6.601, 1.978, 12.246], [2.358, 4.418, 12.2], [9.245, 4.48, 8.442], [2.243, 1.184, 8.125], [7.773, 6.522, 7.81], [9.126, 6.441, 11.788], [4.532, 7.402, 11.842], [9.147, 3.828, 6.934], [1.614, 5.299, 5.676], [5.46, 2.221, 13.402], [8.038, 7.598, 5.473], [1.598, 0.23, 5.723], [6.657, 4.666, 9.069], [1.607, 3.85, 6.48], [4.051, 5.562, 8.992], [10.165, 6.702, 6.839], [6.602, 9.758, 5.952], [7.28, 1.04, 11.149], [1.216, 6.734, 6.399], [0.588, 1.541, 13.2], [2.757, 4.125, 17.443], [5.003, 9.788, 9.901], [2.69, 1.112, 6.556], [9.263, 4.366, 15.914], [2.964, 6.884, 11.87], [9.452, 9.42, 11.56], [4.389, 8.729, 10.905], [1.337, 0.361, 12.396], [8.066, 5.465, 8.99], [4.842, 4.086, 10.934], [8.579, 0.291, 11.71], [8.619, 6.443, 6.437], [5.19, 9.317, 8.324], [2.451, 5.576, 8.747], [8.099, 9.102, 6.103], [6.686, 4.14, 21.269], [5.216, 7.64, 22.656], [3.921, 2.393, 23.031], [5.868, 8.784, 15.733], [6.363, 9.39, 23.082], [10.586, 9.759, 18.512], [5.682, 4.078, 17.23], [9.216, 4.142, 21.079], [10.561, 2.466, 18.467], [7.803, 5.89, 21.56], [2.552, 2.393, 21.556], [2.699, 2.137, 19.343], [2.976, 7.756, 17.406], [2.693, 9.398, 19.318], [2.553, 9.392, 21.554], [1.718, 6.009, 17.582], [1.114, 2.39, 23.083], [4.321, 0.68, 18.978], [7.986, 5.695, 19.334], [3.922, 9.395, 23.029], [3.92, 5.896, 23.03], [5.216, 0.64, 22.659], [9.483, 4.218, 19.053], [5.512, 2.235, 19.367], [4.302, 7.582, 15.804], [8.26, 9.422, 19.462], [2.781, 6.124, 19.347], [5.552, 1.117, 17.027], [6.732, 10.464, 15.815], [3.966, 7.642, 21.072], [8.264, 7.636, 17.352], [6.361, 5.889, 23.082], [3.046, 0.611, 17.339], [9.17, 5.893, 23.036], [8.158, 2.451, 19.448], [6.732, 2.476, 17.902], [1.436, 4.143, 21.27], [5.19, 6.854, 17.703], [1.437, 7.642, 21.269], [1.114, 9.392, 23.082], [10.467, 7.642, 22.662], [8.806, 8.02, 12.068], [8.407, 10.224, 14.768], [4.166, 4.286, 15.89], [2.972, 5.891, 15.631], [1.756, 9.424, 17.366], [5.215, 4.139, 22.66], [9.216, 0.642, 21.077], [11.016, 7.714, 17.172], [9.172, 2.394, 23.037], [9.218, 7.641, 21.078], [1.86, 2.305, 17.562], [10.603, 5.863, 18.919], [7.804, 2.392, 21.562], [5.3, 9.469, 18.996], [8.087, 0.89, 17.26], [2.926, 9.141, 15.469], [3.966, 0.642, 21.073], [6.688, 0.642, 21.27], [10.469, 0.64, 22.66], [1.437, 0.642, 21.266], [2.551, 5.893, 21.556], [4.161, 7.864, 19.075], [6.363, 2.391, 23.086], [7.804, 9.391, 21.559], [9.196, 0.622, 18.947], [6.69, 7.641, 21.268], [10.466, 4.141, 22.663], [9.172, 9.394, 23.034], [9.504, 7.829, 18.777], [3.964, 4.142, 21.075], [1.113, 5.892, 23.084], [11.438, 0.714, 16.171], [5.523, 5.909, 15.448], [8.378, 3.956, 17.278], [8.324, 5.605, 15.375], [9.329, 7.87, 15.422], [8.178, 5.465, 12.576], [5.446, 0.922, 14.36], [6.716, 5.596, 13.886], [5.164, 2.525, 9.222], [1.157, 3.615, 14.217], [5.166, 7.293, 13.287], [9.825, 1.143, 14.885], [7.016, 5.974, 17.335], [4.317, 4.263, 19.055], [9.38, 3.162, 14.877], [3.199, 0.59, 14.957]]}, "run_times": ["melt and quench of 2 cells with the learned potential PET-MAD, 64 runs (160 atoms): 1,886 to 6,805 s each on 4 vCPUs (AMD EPYC, Intel Xeon).", "r²SCAN relaxation, 128 runs (160 atoms): 115 to 591 s each on 16 vCPUs (AMD EPYC, Intel Xeon).", "HSE06 single point, 4 runs (160 atoms): 429 to 851 s each on 16 vCPUs (AMD EPYC, Intel Xeon)."]}